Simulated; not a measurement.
{"formula": "Cd3BeO4", "space_group": "Pmn2_1", "property": "refractive index and optical absorption", "method": {"name": "r²SCAN by independent particles, moved to HSE06's gap, without excitons, local fields, phonons or spin–orbit coupling", "program": "dft", "known_error": "In our tests on 54 crystals with direct gaps over 1.2 eV, it missed the refractive index measured below the gap by 3% on average, while Abbe numbers were about a quarter too high, and absorption near the edge was often only half the measured."}, "notes": ["The onsets share the error of HSE06's gap. In our tests on 31 oxides and halides of Zn, Cd, Ga, In, Ge, Sn or Sb, HSE06's gap was nearly always narrower than the measured one, by 0.55 eV on average.", "The remaining notes are on the crystal's structure and ground state.", "The gap of an oxide of Zn, Cd, In or tetravalent Sn in r²SCAN is often half the real one."], "caution": "Some of these results are doubtful; see the notes after them.", "values": {"refractive_index_at_long_wavelengths": 2.08, "electronic_permittivity": 4.34, "refractive_index_at_589_nm": 2.38, "refractive_index_at_589_nm_by_polarisation": {"along a": 2.29, "along b": 2.41, "along c": 2.43}, "birefringence_at_long_wavelengths": 0.002, "birefringence_at_589_nm": 0.135, "abbe_number": null, "onset_of_direct_absorption_at_1_per_μm_eV": 1.88, "onset_above_band_gap_eV": 0.04, "onset_of_direct_absorption_at_10_per_μm_eV": 2.67, "direct_absorption_at_589_nm_per_μm": 5.1, "efficiency_of_an_ideal_solar_cell_0.5_μm_thick_by_direct_absorption_percent": 24.6}, "structure": {"cell": {"a": 6.666, "b": 5.839, "c": 5.415}, "sites": [["Cd", "2a", 0, 0.1474, 0], ["Cd", "4b", 0.2449, 0.3259, 0.4961], ["Be", "2a", 0, 0.8228, 0.4931], ["O", "2a", 0, 0.0914, 0.5959], ["O", "2a", 0, 0.818, 0.1909], ["O", "4b", 0.2081, 0.6884, 0.5922]], "relaxed_in": "r²SCAN", "starting_structure": "a calculated one from the Alexandria database"}, "ground_state": {"method": "r²SCAN", "program": "dft", "energy_above_hull_meV_per_atom": 107, "magnetic_order": "none"}, "notes_on_the_results": {"notes": ["Every transition is moved up by 0.97 eV, which makes the least direct gap 1.84 eV, as in HSE06. That is also its band gap.", "The transition across r²SCAN's least direct gap, at Γ, is allowed: its Kane energy 2|p|²/m is 1.23 eV, as a mean over polarisations (3.7 along a, 0.00 along b and 0.00 along c). Another strong transition lies only 0.15 eV higher, and isn't counted.", "Some polarisation reaches 1 per μm at 1.84 eV, and at 2.03 eV all of them do, a spread of 0.20 eV. By axis, it is first reached at 1.84 eV along a, 1.97 eV along b and 2.03 eV along c.", "Up to 9 eV, the mean ε₂, smoothed, has peaks of 2.2 at 6.2 eV and 2.3 at 7.6 eV.", "Light of 589 nm lies above the direct gap, so the index there is the real part of a complex one, which we haven't tested and which can change fast with the wavelength. The mean index doesn't rise from 656 nm to 486, where it is 2.35 and 2.21, so it has no Abbe number.", "Sunlight (AM1.5G) offers 18.7 mA/cm² above the band gap of 1.84 eV, of which a film 500 nm thick on a mirror, with no reflection at its front, absorbs 17.4. With only the radiative loss of a perfect absorber with that gap, a film's efficiency would be 24.6%. That is as uncertain as the absorption near the edge.", "The shift exceeds the gap that it corrects, so the strength of the absorption near the edge is uncertain."]}, "run_times": {"this_property": ["HSE06 single point with band energies (16 atoms, 90 k-points, bands at 1 k-point): 36 s on 16 vCPUs (AMD EPYC).", "r²SCAN single point with independent-particle optics, 2 runs (16 atoms, 160 k-points): 32 s (1 k-point for the optics, 21 empty bands) and 11 min (47 empty bands) on 4 vCPUs (AMD EPYC).", "Together these used 56 vCPU-minutes."]}}